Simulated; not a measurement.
{"formula": "Cr2F7", "space_group": "Imma", "property": "relaxed structure and formation energy", "method": {"name": "r²SCAN+U (U = 1 eV on Cr)", "program": "dft", "known_error": "On oxides and halides with a U in our tests, it missed measured formation enthalpies by 0.03 eV per atom and volumes by 1% on average. Its competing phases and elements may have used one too. Put on one zero, their energies agreed within 0.13 meV per atom in nine of ten, but about one magnetic run in fifty ended in another state."}, "notes": ["The hull is built from a list of measured and predicted phases of these elements, in the same method. Most of those were relaxed by a learned potential and then loosely by DFT, which in a few left the potential's cell as it was.", "The energies of the metals with a U, and of O₂, F₂ and Cl₂, each have a shift that is fitted to measured formation enthalpies.", "In our tests on fluorides of Cr and Co, the method favoured the metal's higher valence by about 0.2 eV per metal atom, which bears on the energy above the hull.", "A label such as Cr1 counts that element's sites, in the structure's order.", "The formation energy is relative to Cr's fitted energy and F₂'s fitted energy.", "Its gap is called direct or indirect in the zone of the magnetic cell, which is twice as large as the crystal's primitive cell and folds its bands.", "In our tests on five chlorides and bromides, the gap in r²SCAN with a U was up to 1.5 eV too narrow. We have tested no fluoride, whose gap may be several eV too narrow.", "r²SCAN+U can choose the wrong magnetic order, or give one to a crystal that really has none."], "caution": "Some of these results are doubtful; see the notes after them.", "values": {"formation_energy_eV_per_atom": -2.776, "energy_above_hull_meV_per_atom": 26, "band_gap_eV": 1.02, "gap_is_direct": true, "least_direct_gap_eV": 1.02, "density_g_per_cm3": 3.27, "volume_Å3_per_atom": 13.37, "magnetic_order": "antiferromagnetic", "kind_of_order_is_decided_in_this_method": true, "net_moment_μB_per_formula_unit": 0.0, "dimensions_of_bonding": 3, "is_polar": false, "nearest_neighbours_Å": {"Cr–F": 1.74}, "neighbours": {"Cr1": "6 F (2 at 1.74 and 4 at 1.89 Å) [CrF₆ octahedron]", "Cr2": "6 F (2 at 1.90 and 4 at 1.91 Å) [CrF₆ octahedron]", "F1": "2 Cr at 1.90 Å (140° apart)", "F2": "1 Cr at 1.74 Å", "F3": "2 Cr at 1.89 and 1.91 Å (139° apart)"}, "shortest_distances_of_other_pairs_Å": {"Cr–Cr": 3.56}, "lowest_mixture_of_other_formulas": [{"formula": "CrF4", "space_group": "C2/c", "share_of_atoms": 0.556, "formation_energy_eV_per_atom": -2.607, "structure_is_from": "the Materials Project"}, {"formula": "CrF3", "space_group": "R-3c", "share_of_atoms": 0.444, "formation_energy_eV_per_atom": -3.044, "structure_is_from": "the Materials Project"}], "energy_above_that_mixture_meV_per_atom": 26}, "structure": {"cell": {"a": 7.162, "b": 10.532, "c": 6.381}, "sites": [["Cr", "4a", 0, 0, 0], ["Cr", "4c", 0.25, 0.25, 0.25], ["F", "4e", 0, 0.25, 0.3508], ["F", "8h", 0, 0.0372, 0.7345], ["F", "16j", 0.1863, 0.1235, 0.047]], "relaxed_in": "r²SCAN+U (U = 1 eV on Cr)", "before_relaxation": {"source": "a guess, made by putting other elements into another crystal's structure, and relaxing or resizing it with learned potentials", "space_group": "Imma", "cell": {"a": 7.127, "b": 10.491, "c": 6.352}, "sites": [["Cr", "4a", 0, 0, 0], ["Cr", "4c", 0.25, 0.25, 0.25], ["F", "4e", 0, 0.25, 0.3532], ["F", "8h", 0, 0.0362, 0.7312], ["F", "16j", 0.1888, 0.1238, 0.0455]]}}, "notes_on_the_results": {"notes": ["DFT reaches this structure both by itself and after a learned potential has taken the relaxation's first steps. No distortion of lower symmetry was looked for, except any that an order of spins or orbitals brings, so the crystal may be unstable against one.", "Through its 6 F, Cr1 shares corners with 4 Cr (Cr–F–Cr 139°). Through its 6 F, Cr2 shares corners with 6 Cr (Cr–F–Cr 139 to 140°).", "Another structure of this formula, one built by analogy with a form of Mn₂F₇, in space group P2_1, lies 19 meV per atom below the crystal. That structure has a formation energy of −2.795 eV per atom and 12.6 Å³ per atom, and is listed with 36 atoms in its primitive cell. On its own mesh of k-points, that structure's gap is 1.3 eV in r²SCAN+U (a full calculation may find another magnetic order, and a gap that differs by about 1 eV).", "Occupations of the d shells' natural orbitals, out of 1 for each spin, with U = 1 eV on Cr: Cr1, majority 0.97, 0.96, 0.37, 0.33, 0.27 and minority 0.30, 0.24, 0.21, 0.17, 0.11; Cr2, majority 0.97 × 2, 0.96, 0.24, 0.23 and minority 0.20, 0.19, 0.09 × 2, 0.08.", "The electrons with a U may settle in several states, and this is the lowest that a search found in this cell. The orbitals with a U have less symmetry than the starting structure, and the atoms were free to follow."]}, "run_times": {"relaxation_and_ground_state": ["The learned potential PET-OMat, first guess at the structure, which DFT may not use (18 atoms): 16 s on 4 vCPUs (AMD EPYC).", "r²SCAN+U single point, 11 runs: from 13 s (18 atoms, 72 k-points, light settings) to 60 s (36 atoms, 12 k-points, spin-polarised, light settings) on 4 vCPUs (AMD EPYC), summing to 4.9 min.", "r²SCAN+U single point, 16 runs (spin-polarised): from 9 s (18 atoms, 72 k-points, light settings) to 41 s (36 atoms, 40 k-points, light settings) on 16 vCPUs (AMD EPYC), summing to 6.2 min.", "r²SCAN+U search for the lowest filling of the orbitals, 5 runs (spin-polarised, light settings): from 64 s (36 atoms, 6 k-points) to 3.9 min (18 atoms, 16 k-points) on 4 vCPUs (AMD EPYC), summing to 12 min.", "r²SCAN+U relaxation, 9 runs (spin-polarised): from 12 s (18 atoms, 72 k-points, 2 steps) to 53 s (36 atoms, 80 k-points, 2 steps) on 16 vCPUs (AMD EPYC), summing to 4.3 min.", "r²SCAN+U single point with band energies, 2 runs (36 atoms, 80 k-points, spin-polarised): 96 s (bands at 45 k-points) and 1.7 min (bands at 77 k-points) on 16 vCPUs (AMD EPYC).", "Together these used 4.8 vCPU-hours."]}}